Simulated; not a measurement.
{"material": "A stack of MoS₂, WS₂ and WS₂, from the bottom, stacked as AbA BaB AcA", "series": ["A stack of MoS₂, WS₂ and WS₂, from the bottom: the stacking changes"], "method": "Plane-wave PAW DFT in VASP, with static nuclei and a dipole correction, for a free-standing stack. It's relaxed in r²SCAN+rVV10 at 380 eV and 12×12 k-points, and again in each of rev-vdW-DF2, optB86b-vdW and LDA, on that method's own lattice. The layers are strained to one lattice, at which their tensions cancel, so there is no moiré. HSE06-D3(BJ) gives single points on the r²SCAN+rVV10 structures, at 350 eV and 9×9 k-points. Levels are generalised Kohn–Sham ones, on the mesh and the lines of symmetry, or for HSE06 on its mesh and at the main method's edges and valleys. Spin–orbit coupling is left out unless it's named, and starts with spin were tried in r²SCAN+rVV10. Each layer's type of structure is assumed, and it may never have been made in that form. The stacking is chosen, and keeps its threefold symmetry. It needn't be the lowest. The FFT grids are set by hand, so that compared runs share them, and VASP warns wherever one is under its accurate size.", "definitions": "A stacking's letters are its planes' sites from the bottom, with capitals for the anions and a space between layers. Two layers are parallel if the sites run the same way from the first plane of each to its second. The binding energy is against the layers alone on the same lattice, per area of one interface, and a spacing is between the facing planes of atoms. The potential's step is the electrostatic potential in the vacuum above less that below, and so is positive where the dipole points up. An electron's vacuum level is that much higher below than above. The polarisation is the dipole per area, which is ε₀ times the step. The moved electrons are those that cross the middle of a gap as the layers are put together.", "known_errors": ["Against measurements, r²SCAN+rVV10's mean absolute error, as a share of their mean, is 16% for the steps of BN's and four dichalcogenides' parallel stacks of 2 to 6 layers (chiefly Wang et al., arXiv:2108.07659, and Cao et al., arXiv:2407.20303; 14 values, mostly too low; 18% in changes between like cases, with 13 of 16 the right way; mark met); 0.3% for hexagonal layers' lattice constants, against their bulk crystals' (11 values, mostly too high; 2.2% in changes between like cases, with 53 of 53 the right way; mark met); 1.6% for the distances between layers' middles, against their bulk crystals' (13 values, mostly too high; 3.4% in changes between like cases, with 67 of 67 the right way; mark met). The marks are our own, and were set beforehand.", "r²SCAN+rVV10's steps are 10% off measured ones in bilayers and 20% in thicker stacks, for BN and dichalcogenides. It puts MoS₂'s above those of WS₂, MoSe₂ and WSe₂, where the one study of all four puts it lowest.", "The LDA has no long-range dispersion. Its binding energies in an early sample of bilayers differ from r²SCAN+rVV10's by 34% (144 cases, mostly below, and 50% at worst).", "Band edges and gaps weren't checked against measurements. These methods' gaps, HSE06's included, are usually under a free layer's quasiparticle gap."], "layers": [{"layer": "MoS₂", "structure": "trigonal prismatic (H)", "r²SCAN+rVV10": {"own_lattice_constant_A": 3.171, "strain_percent": 0.05, "size_of_its_own_step_V": 0.0}}, {"layer": "WS₂", "structure": "trigonal prismatic (H)", "r²SCAN+rVV10": {"own_lattice_constant_A": 3.173, "strain_percent": -0.02, "size_of_its_own_step_V": 0.0}}], "each_layer_against_the_one_below": ["antiparallel", "parallel"], "lattice_constant_A": {"r²SCAN+rVV10": 3.173, "rev-vdW-DF2": 3.168, "optB86b-vdW": 3.166, "LDA": 3.127}, "binding_energy_meV_per_A2": {"r²SCAN+rVV10": 22.11, "LDA": 12.43}, "spacings_from_the_bottom_A": {"r²SCAN+rVV10": [3.128, 3.129], "rev-vdW-DF2": [3.052, 3.052], "optB86b-vdW": [3.068, 3.07], "LDA": [2.932, 2.944]}, "potential's_step_mV": {"r²SCAN+rVV10": -22.7, "rev-vdW-DF2": -25.8, "optB86b-vdW": -22.7, "LDA": -37.6, "HSE06-D3(BJ)": -24.7}, "methods_agree_on_its_sign": "yes", "polarisation_pC_per_m": {"r²SCAN+rVV10": -0.201, "rev-vdW-DF2": -0.228, "optB86b-vdW": -0.201, "LDA": -0.333, "HSE06-D3(BJ)": -0.219}, "electrons_moved_up_across_each_gap_1e12_per_cm2": {"r²SCAN+rVV10": [-1.0, 1.73]}, "gap_eV": {"r²SCAN+rVV10": 1.053, "rev-vdW-DF2": 1.043, "rev-vdW-DF2 with spin–orbit coupling": 1.032, "optB86b-vdW": 1.069, "LDA": 0.99, "HSE06": 1.424}, "valence_and_conduction_edges_against_the_vacuum_above_eV": {"r²SCAN+rVV10": [-5.466, -4.413], "rev-vdW-DF2": [-5.501, -4.457], "rev-vdW-DF2 with spin–orbit coupling": [-5.494, -4.462], "optB86b-vdW": [-5.469, -4.4], "LDA": [-5.438, -4.448], "HSE06": [-5.673, -4.249]}, "their_places": {"r²SCAN+rVV10": ["Γ, with 12%, 57% and 31% on the layers from the bottom", "K, with 100%, 0% and 0% on the layers from the bottom"], "rev-vdW-DF2 with spin–orbit coupling": ["Γ, with 12%, 58% and 30% on the layers from the bottom", "K, with 100%, 0% and 0% on the layers from the bottom"], "HSE06": ["Γ, with 11%, 58% and 31% on the layers from the bottom", "K, with 100%, 0% and 0% on the layers from the bottom"]}, "r²SCAN+rVV10_structure": {"cell_A": [[2.7476, -1.5863, 0.0], [2.7476, 1.5863, 0.0], [0.0, 0.0, 30.0]], "fractional_positions": {"S": "0.0000 0.0000 0.2394; 0.0000 0.0000 0.3433; 0.3333 0.3333 0.4476; 0.3333 0.3333 0.5519; 0.0000 0.0000 0.6562; 0.0000 0.0000 0.7606", "Mo": "0.3333 0.3333 0.2914", "W": "0.0000 0.0000 0.4998; 0.6667 0.6667 0.7084"}}, "run_times": ["r²SCAN+rVV10 relaxation in VASP, 8 runs (3 atoms): 62 to 117 s each on 8 vCPUs (AMD EPYC, Intel Xeon).", "r²SCAN+rVV10 relaxation in VASP, 5 runs (3 to 9 atoms): 91 to 497 s each on 16 vCPUs (AMD EPYC).", "r²SCAN+rVV10 single point and bands in VASP (9 atoms): 319 s on 16 vCPUs (AMD EPYC).", "rev-vdW-DF2 relaxation in VASP, 11 runs (3 to 9 atoms): 29 to 131 s each on 8 vCPUs (AMD EPYC, Intel Xeon).", "rev-vdW-DF2 single point and bands in VASP (9 atoms): 198 s on 16 vCPUs (AMD EPYC).", "rev-vdW-DF2 single point and bands with spin–orbit coupling in VASP (9 atoms): 741 s on 32 vCPUs (AMD EPYC).", "optB86b-vdW relaxation in VASP, 11 runs (3 to 9 atoms): 37 to 180 s each on 8 vCPUs (AMD EPYC, Intel Xeon).", "optB86b-vdW single point and bands in VASP (9 atoms): 137 s on 16 vCPUs (AMD EPYC).", "LDA relaxation in VASP, 11 runs (3 to 9 atoms): 23 to 295 s each on 8 vCPUs (AMD EPYC).", "LDA single point and bands in VASP (9 atoms): 134 s on 16 vCPUs (Intel Xeon).", "r²SCAN+rVV10 single points with spin in VASP (9 atoms): 568 s on 16 vCPUs (Intel Xeon).", "r²SCAN+rVV10 single points of the layers, together and alone, in VASP (9 atoms): 257 s on 16 vCPUs (AMD EPYC).", "HSE06-D3(BJ) single point in VASP (9 atoms): 3,250 s on 32 vCPUs (AMD EPYC)."]}